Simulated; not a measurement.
{"formula": "Y2ScGa9", "space_group": "P4/mmm", "property": "orbital make-up of the electronic states", "method": {"name": "r²SCAN, with Löwdin's projections of the states", "program": "our DFT code", "known_error": "In our tests on 61 crystals, our DFT code and VASP agreed within 0.05 eV on a centre and 1 point on a share nine times in ten, but another choice of orbitals often changes a share by 10 to 60% of itself, and typically moves a centre by 0.1 eV, or by 0.3 for an early metal's d and 0.7 for a metal's p."}, "notes": ["Our DFT code projects the states on free atoms' orbitals, made orthogonal by Löwdin's method, and our own script averages over energy, so counts and shares are approximate.", "A shell's centre is the mean energy of the middle 80% of its filled states, over all its element's atoms, and its marks are the means around their 10% and 90% points. Its count includes its share of the bonds, so a formally empty shell has one too.", "Energies are from the Fermi level, and states are counted down to −17 eV. A shell may have gaps between its marks, so its centre is a mean and needn't be a level. Weight in a distant band can pull a mark far out, and the centre too.", "Densities of states are of both spins, and are converged to about 5%, except beside narrow peaks and in dips. Those at the Fermi level are averaged over about 0.1 eV, so beside a steep edge they take in its tail.", "The rest of the states lies in shells that aren't named, such as most elements' outer s, or in no orbital, as between the atoms. Most metals' empty p shells aren't projected on, so their neighbours' counts and shares take in part of that weight.", "The d shells of Y and Sc are wide enough to take in part of the neighbours' states, so their weight in the filled states and at the Fermi level can be too high."], "values": {"filled_shells": {"Y 4d": {"electrons_per_atom": 2.5, "centre_eV": -2.72, "lower_mark_eV": -6.8, "upper_mark_eV": -0.5}, "Sc 3d": {"electrons_per_atom": 2.1, "centre_eV": -2.17, "lower_mark_eV": -6.1, "upper_mark_eV": -0.3}, "Ga 4s": {"electrons_per_atom": 1.1, "centre_eV": -6.17, "lower_mark_eV": -9.5, "upper_mark_eV": -2.2}, "Ga 4p": {"electrons_per_atom": 2.0, "centre_eV": -3.43, "lower_mark_eV": -8.2, "upper_mark_eV": -0.8}}, "states_at_the_fermi_level_per_eV_per_atom": 0.42, "mean_states_per_eV_per_atom_in_ranges_from_the_fermi_level": {"−1.5 to 0 eV": 0.39, "−0.3 to 0 eV": 0.42, "0 to 0.3 eV": 0.35, "0 to 1.5 eV": 0.38}, "shares_at_the_fermi_level_percent": {"Ga 4p": 47, "Ga 4s": 20, "Y 4d": 18, "Sc 3d": 12, "the rest": 3}, "states_at_the_fermi_level_per_eV_per_atom_of_its_element": {"Y 4d": 0.45, "Sc 3d": 0.58, "Ga 4s": 0.11, "Ga 4p": 0.26}}, "structure": {"cell": {"a": 4.193, "c": 12.579}, "sites": [["Y", "2g", 0, 0, 0.3284], ["Sc", "1a", 0, 0, 0], ["Ga", "1c", 0.5, 0.5, 0], ["Ga", "2e", 0, 0.5, 0.5], ["Ga", "2h", 0.5, 0.5, 0.3338], ["Ga", "4i", 0, 0.5, 0.1579]], "relaxed_in": "r²SCAN", "starting_structure": "a calculated one from the Alexandria database"}, "ground_state": {"method": "r²SCAN", "program": "our DFT code", "energy_above_hull_meV_per_atom": 39, "magnetic_order": "none"}, "notes_on_the_results": {"notes": ["Within 1.5 eV of the Fermi level the density of states, per eV and atom and averaged over about 0.1 eV, is highest (0.59) at −1.45 eV. Within 1.5 eV of the Fermi level it is lowest (0.25) at +0.35 eV."]}, "run_times": {"this_property": ["Our DFT code, r²SCAN single point with density of states (12 atoms, 243 k-points, 1,536-point k-mesh for the density of states): 24 s on 16 vCPUs (AMD EPYC)."]}}